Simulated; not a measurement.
{"formula": "Li2TaO3", "space_group": "Fddd", "property": "band gap under pressure", "method": {"name": "r²SCAN, from cells of slightly less and more volume with the shape and atoms relaxed, at 0 K", "program": "dft", "known_error": "In our tests of r²SCAN on nine mostly stiff crystals without moments, the gap's dE/d ln V was on average 1.0 eV from the measured one and its dE/dP 7 meV per GPa, though a soft crystal's error per GPa can be many times that."}, "notes": ["The slopes leave out spin–orbit coupling, which can change them."], "caution": "Some of these results are doubtful; see the notes after them.", "values": {"gap_slope_with_pressure_meV_per_GPa": null, "gap_slope_with_log_volume_eV": null, "least_direct_gap_slope_with_log_volume_eV": 2.87, "hydrostatic_bulk_modulus_GPa": 119}, "structure": {"origin_choice": 2, "cell": {"a": 6.141, "b": 8.515, "c": 17.503}, "sites": [["Li", "16g", 0.125, 0.125, 0.0472], ["Li", "16g", 0.125, 0.125, 0.3699], ["Ta", "16g", 0.125, 0.125, 0.5498], ["O", "16e", 0.3645, 0.125, 0.125], ["O", "32h", 0.1239, 0.3551, 0.7125]], "relaxed_in": "r²SCAN", "starting_structure": "a calculated one from the Alexandria database"}, "ground_state": {"method": "r²SCAN", "program": "dft", "energy_above_hull_meV_per_atom": 103, "band_gap_eV": 0.75, "band_gap_with_spin_orbit_eV": 0.74, "magnetic_order": "none"}, "notes_on_the_results": {"notes": ["With 2% less and more volume (steps of 0.02 in ln V), and the shape and atoms relaxed, the pressure changes by +2.49 and −2.25 GPa, which is a bulk modulus of 119 GPa. Each 1% of volume changes a by 0.28%, b by 0.53% and c by 0.19%.", "The r²SCAN gap changes by −71 meV when squeezed and by +59 meV when stretched. Those make no single slope, as the bottom of the conduction bands moves to another k-point when stretched. The squeezed side alone gives a dE/d ln V of 3.57 eV and the stretched side 2.95, and neither counts as a result.", "The least direct gap changes by −57 meV when squeezed and by +58 meV when stretched, so its dE/d ln V is 2.87 eV and its dE/dP is −24.2 meV per GPa.", "The remaining notes are on the crystal's structure and ground state.", "At its size, the gap in r²SCAN is typically 20 to 40% too narrow, by our tests, and can be under half the real one."]}, "run_times": {"this_property": ["r²SCAN relaxation in a fixed cell, 6 runs (24 atoms, 189 k-points): from 9 s (3 steps) to 22 s (6 steps) on 16 vCPUs (AMD EPYC), summing to 91 s.", "r²SCAN single point with band energies, 3 runs (24 atoms, 96 k-points, bands at 40 k-points): 6 to 8 s each on 16 vCPUs (AMD EPYC), summing to 22 s.", "Together these used 30 vCPU-minutes."]}}